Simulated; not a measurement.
{"material": "SnSb", "space_group": "Fm-3m (225)", "method": "Plane-wave PAW DFT in our DFT code, on a perfect, fully ordered crystal, which may really be disordered, or stable only at another pressure or temperature. The main method, r²SCAN, relaxed it at 0 K within its space group, and searched its primitive cell for a lower electronic or magnetic state. Its Fermi surface is in r²SCAN, PBEsol, LAK (the meta-GGA of Lebeda, Aschebrock and Kümmel), HSE06 and r²SCAN with spin–orbit coupling, all from that structure and any moments, with no further search. Spin–orbit coupling is left out unless it's named. The interpolated bands were cut into sheets at a row of energies, for a thermal mean at 295 K, and Chambers's formula was summed over the electrons' semiclassical orbits on them, without magnetic breakdown. Except in any section on phonons, the scattering isn't calculated. Every state is assumed to have either the same mean free path λ or the same relaxation time, whose size then cancels from the weak-field Hall coefficient. In r²SCAN with spin–orbit coupling the sheets are the program's coarser ones, since the run with the usual ones failed. The Hall tensors for assumed scattering in r²SCAN with spin–orbit coupling, at 295 K, and any bands' parts of them, come instead from further runs, in which our own code summed the weak-field limit of Chambers's formula over the sheets' triangles, with no orbits. Those sheets were cut at the usual accuracy, though in r²SCAN with spin–orbit coupling without the program's optional refinement.", "definitions": "The Hall tensor R is that of E = (R B) × J, and is negative for electrons. Its mean is a third of its trace. The Hall density is 1/|eR|, from that mean, and counts the carriers only for a single round pocket. ρλ is the resistivity times an equal path, and its mean is that of the mean conductivity. The Hall mobility is the size of the mean R over the mean resistivity, so in an anisotropic metal it mixes directions. It's left out where the anisotropy is extreme, or puts it above the mobility for every choice of axes. The ballistic conductance is per area of the named plane. x lies along a, y in the plane of a and b, and z at right angles to both.", "tests": "Our tests, as shares of a Hall tensor's largest component (or of 0.5e-10 m³/C, if that is more), for assumed scattering: in the main method, finer meshes and sheets moved about 4,000 metals' tensors at 0 K by a median 0.3%, about one in 100 by over 10%, and the worst by 56%. Our own sum over the triangles stands in for the orbits where the usual sheets failed, where ρλ differs over tenfold between directions, or where the tensors at 0 and 295 K lie very far apart. In PBEsol, VASP with BoltzTraP2 repeated 131 cells of up to 8 atoms within a median 2.5% for equal paths and 5% for equal times, though a tenth were over about 20% off, and the worst 73%. The finer settings moved the mean transverse magnetoresistance at 100 T nm by a median 0.3% of itself and up to 20%, where it's over 0.001%. HSE06's k-mesh is twice as coarse as the others', and neither it nor the phonons' meshes were tested.", "lab_check": "Our Hall coefficients missed their lab check, which was fixed beforehand for equal paths. In 15 nonmagnetic compounds at room temperature, two of them silicides and none an aluminide, the main method's differed from the measured ones by a median 59%, with one sign wrong, and 5 of 14 elements' signs were wrong too. For equal times the compounds' differed by 57%, with no sign wrong. With the phonons' own scattering they differed by 39%, with no sign wrong, in the 14 that gave a value. Most of the measurements are of films or were read off figures, and three doubtful ones were left out. Other studies of three of our worst misses, which we looked for only afterwards, differ from those used by up to tenfold and lie nearer to ours, so these figures may overstate our errors up to twofold.", "series": ["Crystals in Fm-3m with 1 Sb and 1 X in the primitive cell: Hall coefficients", "Crystals in Fm-3m with 1 Sn and 1 X in the primitive cell: Hall coefficients"], "doubts": ["Dispersion may matter to its structure, and was left out, so any weakly bound layers or chains may lie too far apart."], "with_the_phonons'_scattering": {"method": "The linearised Boltzmann equation was solved at 295 K, at each functional's own 0 K lattice and without spin–orbit coupling, with harmonic phonons and their couplings from density-functional perturbation theory. It leaves out thermal expansion, anharmonicity, defects and all other scattering. The mean free path is ρλ over the resistivity, averaged over three axes.", "doubts": ["Some of these results are doubtful; see the notes after them."], "by_method": {"r²SCAN": {"Hall_coefficient_1e-10_m3_C": -1.73, "resistivity_uohm_cm": 10.6, "mean_free_path_nm": 9.33, "Hall_mobility_cm2_V_s": 16.0, "cell_lengths_A": [6.137, 6.137, 6.137]}, "PBEsol": {"Hall_coefficient_1e-10_m3_C": -1.14, "resistivity_uohm_cm": 9.2, "mean_free_path_nm": 9.65, "Hall_mobility_cm2_V_s": 12.0, "cell_lengths_A": [6.087, 6.087, 6.087]}, "RPBE": {"Hall_coefficient_1e-10_m3_C": -1.26, "resistivity_uohm_cm": 14.3, "mean_free_path_nm": 6.49, "Hall_mobility_cm2_V_s": 8.8, "cell_lengths_A": [6.247, 6.247, 6.247]}}, "the_resistivity's_lab_check": "This method missed its lab check. At room temperature the main method differed from the measured phonon-limited resistivities of 10 compounds by a factor of 1.6 on average (7 too low). Studies of one compound can differ by 70%. It differed from 16 less certain values, most of which include defects' resistance, by a factor of 1.9 on average (15 too low).", "notes_on_the_results": {"doubts": ["In r²SCAN and RPBE the program warned that its phonons hadn't converged with their meshes."]}}, "Hall_coefficient_at_295_K_for_assumed_scattering_1e-10_m3_C": {"r²SCAN": {"equal_mean_free_paths": -1.24, "equal_relaxation_times": -1.79}, "PBEsol": {"equal_mean_free_paths": -0.254, "equal_relaxation_times": -1.33}, "LAK": {"equal_mean_free_paths": -1.67, "equal_relaxation_times": -1.87}, "HSE06": {"equal_mean_free_paths": -1.32, "equal_relaxation_times": -1.81}, "r²SCAN with spin–orbit coupling": {"equal_mean_free_paths": -1.42, "equal_relaxation_times": -1.84}}, "its_mean_for_equal_paths": {"sign": "All 5 methods with a value have it negative, though they share that assumption.", "range_across_methods_1e-10_m3_C": 1.42, "as_percent_of_their_mean_size": 120.0}, "from_that_mean": {"r²SCAN": {"sign": "as of electrons", "Hall_density_1e22_per_cm3": 5.02, "Hall_density_per_atom": 1.45, "Hall_mobility_for_each_nm_of_path_cm2_V_s": 1.25}, "PBEsol": {"sign": "as of electrons", "Hall_density_1e22_per_cm3": 24.6, "Hall_density_per_atom": 7.1, "Hall_mobility_for_each_nm_of_path_cm2_V_s": 0.284}, "LAK": {"sign": "as of electrons", "Hall_density_1e22_per_cm3": 3.74, "Hall_density_per_atom": 1.08, "Hall_mobility_for_each_nm_of_path_cm2_V_s": 1.63}, "HSE06": {"sign": "as of electrons", "Hall_density_1e22_per_cm3": 4.72, "Hall_density_per_atom": 1.36, "Hall_mobility_for_each_nm_of_path_cm2_V_s": 1.33}, "r²SCAN with spin–orbit coupling": {"sign": "as of electrons", "Hall_density_1e22_per_cm3": 4.39, "Hall_density_per_atom": 1.27, "Hall_mobility_for_each_nm_of_path_cm2_V_s": 1.4}}, "by_band_in_r²SCAN_for_equal_paths": {"about": "The bands near the Fermi level, upwards in energy, but for those with next to no part. Two that a screw axis sticks together on a face of the zone count as one.", "bands": [{"percent_of_the_conductivity": 6.0, "part_of_the_mean_Hall_coefficient_1e-10_m3_C": 1.36}, {"percent_of_the_conductivity": 94.0, "part_of_the_mean_Hall_coefficient_1e-10_m3_C": -2.6}]}, "magnetoresistance": {"about": "The rise of the resistivity in a field, in % and to no finer than 0.001, for equal paths. It depends only on the field times the path. A mean is over fields and currents along x, y and z. These values have no lab check.", "transverse_mean": {"r²SCAN": {"100 T nm": 0.92, "1000 T nm": 18.0}, "PBEsol": {"100 T nm": 1.1, "1000 T nm": 25.0}, "LAK": {"100 T nm": 0.81, "1000 T nm": 16.0}, "HSE06": {"100 T nm": 0.91, "1000 T nm": 18.0}, "r²SCAN with spin–orbit coupling": {"100 T nm": 0.88, "1000 T nm": 17.0}}, "longitudinal_mean": {"r²SCAN": {"100 T nm": 0.14, "1000 T nm": 4.8}, "PBEsol": {"100 T nm": 0.22, "1000 T nm": 6.6}, "LAK": {"100 T nm": 0.12, "1000 T nm": 4.3}, "HSE06": {"100 T nm": 0.14, "1000 T nm": 5.0}, "r²SCAN with spin–orbit coupling": {"100 T nm": 0.14, "1000 T nm": 4.6}}}, "Fermi_surface": {"r²SCAN": {"rho_lambda_1e-16_ohm_m2": 9.94, "mean_speed_1e5_m_s": 15.2, "ballistic_conductance_1e15_S_m2": {"(001)": 0.665, "(110)": 0.766, "(111)": 0.82}}, "PBEsol": {"rho_lambda_1e-16_ohm_m2": 8.93, "mean_speed_1e5_m_s": 14.2, "ballistic_conductance_1e15_S_m2": {"(001)": 0.746, "(110)": 0.854, "(111)": 0.907}}, "LAK": {"rho_lambda_1e-16_ohm_m2": 10.3, "mean_speed_1e5_m_s": 15.6, "ballistic_conductance_1e15_S_m2": {"(001)": 0.64, "(110)": 0.742, "(111)": 0.797}}, "HSE06": {"rho_lambda_1e-16_ohm_m2": 9.96, "mean_speed_1e5_m_s": 16.4, "ballistic_conductance_1e15_S_m2": {"(001)": 0.665, "(110)": 0.765, "(111)": 0.817}}, "r²SCAN with spin–orbit coupling": {"rho_lambda_1e-16_ohm_m2": 10.1, "mean_speed_1e5_m_s": 15.1, "ballistic_conductance_1e15_S_m2": {"(001)": 0.651, "(110)": 0.752, "(111)": 0.804}}}, "at_0_K": {"Hall_coefficient_1e-10_m3_C": {"r²SCAN": {"equal_mean_free_paths": -1.18, "equal_relaxation_times": -1.82}}, "largest_change_of_a_component_with_finer_meshes_and_sheets_in_r²SCAN": {"equal_mean_free_paths": {"1e-10_m3_C": 0.019, "percent_of_the_largest_component": 1.6}, "equal_relaxation_times": {"1e-10_m3_C": 0.012, "percent_of_the_largest_component": 0.7}}}, "copper_calculated_likewise": {"Hall_coefficient_at_295_K_1e-10_m3_C": {"with_the_phonons'_scattering": {"r²SCAN": -0.399, "PBEsol": -0.389, "RPBE": -0.477}, "equal_mean_free_paths": {"r²SCAN": -0.357, "PBEsol": -0.358, "LAK": -0.35, "HSE06": -0.375}, "equal_relaxation_times": {"r²SCAN": -0.452, "PBEsol": -0.453, "LAK": -0.444, "HSE06": -0.472}}, "transverse_magnetoresistance_at_100_T_nm_percent": {"r²SCAN": 0.027, "PBEsol": 0.027, "LAK": 0.027, "HSE06": 0.028}}, "structure_in_r²SCAN": {"conventional_cell": {"lengths_A": [6.1366, 6.1366, 6.1366], "angles_deg": [90.0, 90.0, 90.0]}, "primitive_vectors_A": [[0.0, 3.0683, 3.0683], [3.0683, 0.0, 3.0683], [3.0683, 3.0683, 0.0]], "fractional_sites": [["Sn", 0.0, 0.0, 0.0], ["Sb", 0.5, 0.5, 0.5]]}, "run_times": ["r²SCAN relaxation of the crystal, with a search for lower electronic states, in our DFT code (2 atoms): 14 s on 32 vCPUs (AMD EPYC).", "r²SCAN Fermi sheets at 295 K, with their orbits in a magnetic field, in our DFT code (2 atoms): 134 s on 16 vCPUs (Intel Xeon).", "r²SCAN Fermi sheets at 0 K, with their orbits in a magnetic field, in our DFT code, 2 runs (2 atoms): 14 to 26 s each on 16 vCPUs (AMD EPYC 9755, Intel Xeon).", "PBEsol Fermi sheets at 295 K, with their orbits in a magnetic field, in our DFT code (2 atoms): 95 s on 16 vCPUs (Intel Xeon).", "LAK Fermi sheets at 295 K, with their orbits in a magnetic field, in our DFT code (2 atoms): 119 s on 16 vCPUs (Intel Xeon).", "HSE06 Fermi sheets at 295 K, with their orbits in a magnetic field, in our DFT code (2 atoms): 100 s on 16 vCPUs (AMD EPYC).", "r²SCAN with spin–orbit coupling Fermi sheets at 295 K, with their orbits in a magnetic field, in our DFT code, in which at least one calculation stopped for want of memory: 53 s on 16 vCPUs (AMD EPYC 9755).", "r²SCAN with spin–orbit coupling Fermi sheets at 295 K, with their orbits in a magnetic field, in our DFT code (2 atoms): 22 s on 16 vCPUs (AMD EPYC).", "r²SCAN phonons and their Hall coefficient, in our DFT code (2 atoms): 166 s on 32 vCPUs (Intel Xeon).", "PBEsol relaxation of the crystal, with a search for lower electronic states, in our DFT code (2 atoms): 12 s on 32 vCPUs (AMD EPYC).", "PBEsol phonons and their Hall coefficient, in our DFT code (2 atoms): 128 s on 32 vCPUs (AMD EPYC).", "RPBE relaxation of the crystal, with a search for lower electronic states, in our DFT code (2 atoms): 67 s on 32 vCPUs (Intel Xeon).", "RPBE phonons and their Hall coefficient, in our DFT code (2 atoms): 178 s on 32 vCPUs (AMD EPYC).", "r²SCAN with spin–orbit coupling Fermi sheets at 295 K, for the sum over their triangles, in our DFT code (2 atoms): 92 s on 16 vCPUs (AMD EPYC)."]}